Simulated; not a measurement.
{"formula": "Sc6MoO12", "space_group": "R-3", "property": "point defect", "of": {"defect": "Mo on Sc's site"}, "method": {"name": "HSE06 supercell at one k-point, with the atoms held where r²SCAN left them after a search in PBEsol, and corrected for its size", "program": "VASP 6.6.1, with our DFT code for the band gap and the permittivities, and pydefect 0.10.1 for the correction"}, "notes": ["Charges from +3 to +1 were calculated, in a supercell of 114 atoms whose images lie 11.0 Å apart. There, at one mean-value k-point, away from Γ, VASP relaxed eleven defect structures with PBEsol, and then, with r²SCAN, the best at each charge that the defect held. A relaxation stops, often at its first step in the second functional, once it is predicted to gain under 4 meV more in the first or 8 meV in the second, and that gain is counted. One that runs out of steps may have up to 50 meV left. The size correction (after Kumagai and Oba) uses a static permittivity of 26 to 48 by axis.", "Where Mo has a partly filled d or f shell, its levels are less sure, since its structures and spins come from semilocal functionals, and a hybrid too can misplace such a shell.", "Each charge's spin was chosen at a k-point that splits degenerate levels, and in PBEsol unless another came close there, so a higher one may be the true one. Only the nearest neighbours are listed, so longer bonds may be left out.", "In such a compound of Mo, HSE06's gap may be too wide as well as too narrow, and the levels' depths err with it.", "The remaining notes are on the crystal's structure and ground state.", "The gap in r²SCAN is typically 20 to 30% too narrow, by our tests."], "caution": "Some of these results are doubtful; see the notes after them.", "values": {"host_band_gap_eV": 3.8, "stable_charges": [3, 2, 1, 0], "further_charges_may_be_stable": true, "transition_levels": [{"charges": "+3/+2", "above_valence_band_eV": 2.76, "below_conduction_band_eV": 1.03}, {"charges": "+2/+1", "above_valence_band_eV": 3.07, "below_conduction_band_eV": 0.73}, {"charges": "+1/0", "above_valence_band_eV": null, "below_conduction_band_eV": null}]}, "structure": {"cell": {"a": 9.228, "c": 8.729}, "sites": [["Sc", "18f", 0.0336, 0.2504, 0.6391], ["Mo", "3a", 0, 0, 0], ["O", "18f", 0.0251, 0.185, 0.8798], ["O", "18f", 0.0245, 0.217, 0.3946]], "relaxed_in": "r²SCAN", "starting_structure": "a calculated one from the Alexandria database"}, "ground_state": {"method": "r²SCAN", "program": "our DFT code", "energy_above_hull_meV_per_atom": 9, "magnetic_order": "none"}, "notes_on_the_results": {"notes": ["VASP then ran HSE06 on three of the defect's structures and on the perfect cell, with the atoms held. Those are the states that were stable in r²SCAN or might become so, with any other spin that lay lowest in PBEsol but that neither of the two could hold, and the hybrid hasn't tested any other charge. The valence-band top is the perfect cell's highest level, moved by r²SCAN's step from its k-point to the true top, and the gap of 3.8 eV is HSE06's by our DFT code.", "As the Fermi level rises through the gap, the defect's charge goes from +3 to +2, then +1, then 0. (+3/+2) lies 2.76 eV above the valence-band top and 1.03 eV below the conduction-band bottom. (+2/+1) lies 3.07 eV above the valence-band top and 0.73 eV below the conduction-band bottom. (+1/0) isn't settled: at a charge of 0, a further electron may well be held like the one before it, but this method can't show by how much. It isn't known whether the defect can turn negative.", "Counting from the valence-band top, the study from r²SCAN's energies, in the same gap, has (+3/+2) at 2.87 eV; (+2/+1) at 3.02 eV; (+1/0) not settled.", "At a charge of +3, it has 6 O at 1.86 to 2.06 Å, where Sc had 6 O at 2.03 to 2.21 Å. At a charge of +2, with one unpaired electron and 87% of the atoms' spin on one Mo, it has 6 O at 1.91 to 2.16 Å, where Sc had 6 O at 2.03 to 2.21 Å. At a charge of +1, with two unpaired electrons and 85% of the atoms' spin on one Mo, it has 6 O at 1.98 to 2.13 Å, where Sc had 6 O at 2.03 to 2.21 Å.", "At a charge of +3, HSE06 leaves a force of 0.8 eV/Å, net of any in the perfect cell, on an atom, so that state might gain up to some tenths of an eV by relaxing."], "on_the_method": {"known_error": "This sort of defect wasn't checked systematically, but donors' levels deeper than 0.1 eV were 0.3 eV from measured ones on average, and anion vacancies' 0.5 eV."}}, "run_times": {"this_property": ["Our DFT code, r²SCAN single point (19 atoms, 54 k-points): 12 s on 4 vCPUs (Intel Xeon 6975P-C).", "Our DFT code, HSE06 single point with band energies (19 atoms, 54 k-points, bands at 6 k-points): 1.7 min on 16 vCPUs (AMD EPYC).", "Our DFT code, r²SCAN single point with band energies (19 atoms, 100 k-points, bands at 4 k-points): 14 s on 4 vCPUs (Intel Xeon Platinum 8488C).", "Our DFT code, r²SCAN DFPT Γ-point phonons, permittivity and Born charges with their ground state (19 atoms, 81 k-points, further k-points of its own for the field's response): 41 s on 16 vCPUs (AMD EPYC).", "pydefect, finite-size charge corrections, 17 runs: 2 to 4 s each on 4 vCPUs, summing to 42 s.", "Its runs, timed or not, include those on the perfect crystal, and the semilocal search for the defect's structures."]}}